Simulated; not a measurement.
{"formula": "Rb2CaPbCl6", "space_group": "P2_1/c", "property": "orbital make-up of the electronic states", "method": {"name": "r²SCAN+rVV10, with Löwdin's projections of the states", "program": "our DFT code", "known_error": "In our tests on 61 crystals, our DFT code and VASP agreed within 0.05 eV on a centre and 1 point on a share nine times in ten, but another choice of orbitals often changes a share by 10 to 60% of itself, and typically moves a centre by 0.1 eV, or by 0.3 for an early metal's d and 0.7 for a metal's p."}, "notes": ["Our DFT code projects the states on free atoms' orbitals, made orthogonal by Löwdin's method, and our own script averages over energy, so counts and shares are approximate.", "A shell's centre is the mean energy of the middle 80% of its filled states, over all its element's atoms, and its marks are the means around their 10% and 90% points. Its count includes its share of the bonds, so a formally empty shell has one too.", "Energies are from the valence-band top, and states are counted down to −17 eV. A shell may have gaps between its marks, so its centre is a mean and needn't be a level. Weight in a distant band can pull a mark far out, and the centre too.", "The shares of the highest filled and the lowest empty state are means over any states that are degenerate with them. Those within 0.3 eV can differ, since a flatter band nearby can outweigh that state.", "The rest of the states lies in shells that aren't named, such as most elements' outer s, or in no orbital, as between the atoms. Most metals' empty p shells aren't projected on, so their neighbours' counts and shares take in part of that weight.", "The empty d shell of Ca is projected on for the shares, and not for the counts.", "The d shell of Ca is wide enough to take in part of the neighbours' states, so its weight in the filled states can be too high.", "These states are calculated without spin–orbit coupling, which would split Pb 6p and Rb 4p.", "The remaining notes are on the crystal's structure and ground state.", "Without spin–orbit coupling, the gap in r²SCAN+rVV10 of a halide of Tl or Pb is typically about 10% too narrow.", "With spin–orbit coupling a gap in r²SCAN+rVV10 is usually too narrow, so it needn't be nearer the real one than the gap without."], "values": {"filled_shells": {"Rb 4p": {"electrons_per_atom": 6.0, "centre_eV": -8.86, "lower_mark_eV": -8.9, "upper_mark_eV": -8.8}, "Pb 6s": {"electrons_per_atom": 2.0, "centre_eV": -5.55, "lower_mark_eV": -7.4, "upper_mark_eV": -0.1}, "Pb 6p": {"electrons_per_atom": 1.2, "centre_eV": null, "lower_mark_eV": null, "upper_mark_eV": -2.1}, "Cl 3p": {"electrons_per_atom": 5.7, "centre_eV": -1.49, "lower_mark_eV": -2.5, "upper_mark_eV": -0.8}}, "shares_within_0.3_eV_of_the_valence_band_top_percent": {"Cl 3p": 76, "Pb 6s": 20, "Ca 3d": 2, "the rest": 2}, "shares_within_0.3_eV_of_the_conduction_band_bottom_percent": {"Pb 6p": 62, "Ca 3d": 10, "Cl 3p": 9, "the rest": 18}, "shares_of_the_highest_filled_state_percent": {"Cl 3p": 77, "Pb 6s": 21, "the rest": 1}, "shares_of_the_lowest_empty_state_percent": {"Pb 6p": 63, "Ca 3d": 9, "Cl 3p": 6, "the rest": 22}}, "structure": {"cell": {"a": 7.372, "b": 7.817, "c": 13.03, "beta": 124.51}, "sites": [["Rb", "4e", 0.2252, 0.0732, 0.7495], ["Ca", "2a", 0, 0, 0], ["Pb", "2d", 0.5, 0, 0.5], ["Cl", "4e", 0.1352, 0.2046, 0.4513], ["Cl", "4e", 0.2542, 0.6901, 0.4526], ["Cl", "4e", 0.3377, 0.0227, 0.2428]], "relaxed_in": "r²SCAN+rVV10", "starting_structure": "a calculated one from the Alexandria database"}, "ground_state": {"method": "r²SCAN+rVV10", "program": "our DFT code", "energy_above_hull_meV_per_atom": 18, "magnetic_order": "none"}, "notes_on_the_results": {"notes": ["Part of Pb 6p lies far down, among the s bands, which pull its lower mark down to −13.7 eV, and can pull its centre too, which comes out at −4.40 eV, so neither is given as a value.", "The highest energy at which Rb 4p holds most of the states is −8.76 eV, and the next band begins 2.10 eV above that."]}, "run_times": {"this_property": ["Our DFT code, r²SCAN+rVV10 single point with density of states, 2 runs (20 atoms, 48 k-points, 336-point k-mesh for the density of states): 90 s to 1.9 min each on 16 vCPUs (Intel Xeon).", "Of these, the runs added for the analysis of the shells (methods run: r²SCAN+rVV10) used 24 vCPU-minutes.", "Of these, the runs added for the analysis of the band edges (methods run: r²SCAN+rVV10) used 31 vCPU-minutes.", "A calculation may also rest on runs that weren't added for it."]}}